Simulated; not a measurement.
{"formula": "SrMgP3O2N5", "space_group": "P2_1/c", "property": "point defect", "of": {"defect": "Mg vacancy"}, "method": {"name": "r²SCAN supercell at one k-point, searched from several starting structures in PBEsol, corrected for its size, and set against HSE06's band edges", "program": "VASP 6.6.1, with our DFT code for the band edges and the permittivity, and pydefect 0.10.1 for the correction", "known_error": "This sort of defect wasn't checked systematically, but donors' levels deeper than 0.1 eV were 0.4 eV from measured ones on average, and anion vacancies' 0.6 eV, and localised holes were up to 0.8 eV too deep; formation energies were 0.5 eV off for Schottky and Frenkel pairs, nearly all in halides, and a like calculation of neutral oxygen vacancies was 0.8 eV off."}, "notes": ["Charges from +2 to −2 were calculated, in a supercell of 96 atoms whose images lie 9.6 Å apart. There, at one mean-value k-point, away from Γ, VASP relaxed 40 defect structures with PBEsol, and then, with r²SCAN, the best at each charge that the defect held. A relaxation stops, often at its first step in the second functional, once it is predicted to gain under 4 meV more in the first or 8 meV in the second, and that gain is counted. One that runs out of steps may have up to 50 meV left. The size correction (after Kumagai and Oba) uses a static permittivity of 9.3 to 10.6 by axis.", "At a charge of 0 or above, the vacancy's holes can bond the anions around it in many ways. So further starting structures brought those anions together, or moved one towards the empty site. The most promising new structures, if any, were also relaxed in r²SCAN, and count where it finds them clearly lower. A still lower one isn't ruled out.", "The remaining notes are on the crystal's structure and ground state.", "The gap in r²SCAN is typically 20 to 30% too narrow, by our tests."], "caution": "Some of these results are doubtful; see the notes after them.", "values": {"host_band_gap_eV": 5.62, "stable_charges": [0, -1, -2], "further_charges_may_be_stable": true, "transition_levels": [{"charges": "0/-1", "above_valence_band_eV": null, "below_conduction_band_eV": null}, {"charges": "-1/-2", "above_valence_band_eV": 1.55, "below_conduction_band_eV": 4.06, "kind": "hole localised at the defect"}], "formation_energy_with_fermi_level_at_valence_band_top_eV": {"+2": 5.83, "0": null, "-1": 5.49, "-2": 7.04}, "formation_energy_with_fermi_level_in_mid_gap_eV": 1.42, "growth_for_these_energies": {"favours_the_defect": "most", "chemical_potentials_from_elements_at_0_K_eV": {"Mg": -2.44}, "in_equilibrium_with": ["N₂ gas at 1000 K and 1 bar", "elemental P", "solid Sr₃(PO₄)₂ from the Materials Project", "solid SrP₇ (structure by analogy)"]}, "opposite_growth": {"chemical_potentials_from_elements_at_0_K_eV": {"Mg": -1.76}, "in_equilibrium_with": ["solid SrP₂N₄ from the Materials Project", "solid Mg₄P₆ON₁₂ (structure by analogy)", "solid MgO from the Materials Project", "solid SrP₃ from the Materials Project"], "adds_to_formation_energy_eV": 0.67}, "unpaired_electrons": {"-1": 1, "-2": 0}, "capture_of_a_carrier": {"charge_before": -1, "captures": "electron", "zero_phonon_line_eV": 4.06, "relaxation_energy_eV": 0.88, "mean_phonon_energy_meV": 98, "huang_rhys_factor": 8.9, "classical_barrier_to_nonradiative_capture_eV": 2.9, "emission_peak_if_radiative_eV": 3.19, "emission_width_at_300_K_eV": 0.71}}, "structure": {"cell": {"a": 6.942, "b": 6.622, "c": 13.954, "beta": 118.42}, "sites": [["Sr", "4e", 0.0188, 0.2457, 0.3935], ["Mg", "4e", 0.4797, 0.0065, 0.115], ["P", "4e", 0.2242, 0.2406, 0.7102], ["P", "4e", 0.2408, 0.7245, 0.9116], ["P", "4e", 0.4366, 0.5172, 0.1195], ["O", "4e", 0.2125, 0.0917, 0.1298], ["O", "4e", 0.2788, 0.55, 0.4502], ["N", "4e", 0.0142, 0.6997, 0.7992], ["N", "4e", 0.2295, 0.5822, 0.0029], ["N", "4e", 0.3243, 0.0239, 0.6971], ["N", "4e", 0.3911, 0.2046, 0.3381], ["N", "4e", 0.4478, 0.6889, 0.8898]], "relaxed_in": "r²SCAN", "starting_structure": "a calculated one from the Materials Project"}, "ground_state": {"method": "r²SCAN", "program": "our DFT code", "energy_above_hull_meV_per_atom": 0, "magnetic_order": "none"}, "notes_on_the_results": {"notes": ["Aligned by the mean electrostatic potential, HSE06's valence-band top lies 0.65 eV below r²SCAN's, and its conduction-band bottom 0.20 eV above r²SCAN's, whose gap is 4.77 eV with the supercell's settings. Unless it is said below, a deep level stays put while those edges move, so its depth changes by that edge's shift.", "The level (0/−1) isn't given: a further hole may well be held like the one before it, but this method can't show how deeply. At the level (−1/−2) the hole is localised on a single N (one with 2 P and 1 Sr neighbours). Its energy is taken from the orbital that it empties, in the distorted cell with that orbital filled, since r²SCAN would spread it out, and moves with the valence-band top from r²SCAN to HSE06. It isn't known whether the defect can turn positive.", "At a charge of −2, its 3 nearest O (at first 2.04 to 2.27 Å away) move about 0.2 Å outwards, and its 3 nearest N (at first 2.09 to 2.32 Å away) move about 0.1 Å outwards. At a charge of −1 the defect has the localised hole. 50% of its orbital is on one N, with 30% in all on two more N nearby. The first N's 2 bonds to P, of 1.60 Å, lengthen by 0.04 Å, and its bond to Sr, of 2.83 Å, lengthens by 0.15 Å.", "At a charge of +2 it or the atoms near it can rearrange, but the best such structure that was found misses being stable by 0.59 eV where it comes nearest: one O atom nearby moves 1.8 Å, and then has 1 N at 1.28 Å.", "At a charge of −1 the defect can capture an electron from the conduction-band bottom, which frees 4.06 eV. The atoms then move, by 2.3 amu^½ Å in mass-weighted distance, and give 0.88 eV to phonons, so the emission peaks at 3.19 eV. Of that relaxation, 0.31 eV is the correction for the cell's size, mostly for the ions' polarisation beyond it. The motion and its forces are only those within the cell. By the forces that set off that motion, the phonons' mean energy is 98 meV, and so the Huang–Rhys factor is 8.9. That makes the band 0.69 eV wide at half its height in the cold, and 0.71 eV at 300 K. The two states' parabolas cross 2.9 eV up, which is the classical barrier to capture without light. Any error in HSE06's gap passes into these energies. Stiff modes rule the phonons' mean energy, so the Huang–Rhys factor is a lower bound. The electron is taken from its band's edge, though by this method it first traps itself in this crystal, by 0.66 eV, which would lower the zero-phonon line by as much. In our tests in GaN, this method's emission peaks were 0.15 to 0.9 eV too low.", "These further numbers aren't settled. A state at a charge of 0 isn't counted, since this method can't put a further, loosely held hole on the same footing as the trapped first one. If it is counted, then by r²SCAN's own states, at +2, +1, 0, −1 and −2, without the trapped one, (+2/0) lies 0.14 eV above the valence-band top, and (0/−1) lies 0.21 eV above the valence-band top. A carrier in a wide orbital is counted from its band edge there, and moves with it from r²SCAN to HSE06. The energy of so spread a hole depends on the cell. At its one k-point, the perfect crystal's highest filled level lies 0.04 eV below the valence-band top.", "By this method a hole also traps itself in the perfect crystal, by 0.43 eV, so no more than the rest of its depth binds it to the defect.", "These numbers aren't settled, and are only for information. With the Fermi level at the valence-band top, the formation energy came out at 5.25 eV or less at a charge of 0. A bound isn't a run's energy, but that of the next charge with a weakly bound carrier added.", "With the Fermi level at the valence-band top, the formation energy is 6.21 eV at a charge of +1. By these runs that charge is never stable, and in a larger cell the defect may not keep it.", "N₂ and O₂ are taken as no richer than at 1000 K and 1 bar, and all else is at 0 K. With the Fermi level less than 2.10 eV below the conduction-band bottom its energy is below zero, so it would form until it had pushed the Fermi level back.", "Only the nearest neighbours are listed, so longer bonds may be left out. HSE06 often makes so wide a gap too narrow, by a few tenths of an eV or, in the widest, by over 2 eV, so levels may lie further from one edge or both than is given, and one just inside the true gap may be missed. The edges' error also passes into the formation energies of charged states, and of those with a shallow or localised carrier."]}, "run_times": {"this_property": ["Our DFT code, r²SCAN single point (48 atoms, 18 k-points): 12 s on 16 vCPUs (Intel Xeon).", "Our DFT code, HSE06 single point with band energies (48 atoms, 8 k-points, bands at 1 k-point): 92 s on 16 vCPUs (AMD EPYC).", "Our DFT code, r²SCAN single point with band energies (48 atoms, 36 k-points, bands at 4 k-points): 18 s on 16 vCPUs (Intel Xeon).", "Our DFT code, r²SCAN DFPT Γ-point phonons, permittivity and Born charges with their ground state (48 atoms, 18 k-points, further k-points of its own for the field's response): 2.3 min on 16 vCPUs (AMD EPYC).", "pydefect, finite-size charge corrections, 34 runs: 2 to 6 s each on 4 vCPUs (AMD EPYC), summing to 85 s.", "Its runs, timed or not, include those on the perfect crystal, and any on an element, but not those behind its hull of competing phases."]}}